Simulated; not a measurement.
{"series": "Core levels after adsorption of aromatic rings on bare Ir(111)", "what_changes": "the ring", "about": "These values are gathered from the members' own records, and the series may have further members that aren't given here. A pair of members is compared in the methods that have both. The methods disagree on it if two put it in opposite orders, each by more than any stated margin, and it's otherwise too close to tell if one is within that margin. Signs are counted likewise. A percentage is null where the mean size is within the margin. Agreement between methods doesn't show that they're right.", "quantities": [{"quantity": "C 1s binding energy from the Fermi level, in eV", "methods_and_checks": ["Plane-wave PAW DFT in VASP 6.6.1, as the difference of total energies with and without a core hole, corrected on a surface for the hole's periodic images. Each functional takes the same structure, which r²SCAN+rVV10 in our DFT code relaxed, mostly from a learned potential's proposal. Each element's binding energies are tied to one measured line, so the functionals' agreement on their size shows little, and it's their changes between members that test them. The runs have a frozen core, and on our test molecules r²SCAN's 2p shifts of Al, Si, P and S were on average 6 to 7% larger than all-electron PySCF's, by up to 0.6 eV, and some metals' were off by as large a share or more. A small shift whose initial- and final-state parts nearly cancel can be off by a larger one. A member with unlike atoms of an element gives the sort that its note names. Unless the quantity names an element, that atom can be of another element from one member to the next, as the one that binds comes first. Outside metals each face has its own zero, its vacuum level, so a change of binding energy between faces includes that of their potentials, and spectra wouldn't show it as it stands. Members can differ in their site and coverage, and their own records have the known errors."], "members": [{"member": "C6H6", "note": "1s of C in C6H6, bonded to H and 2 C, and to Ir of the surface; its sort is unchecked against measurements", "r²SCAN": 284.25, "RPBE": 284.27, "PBEsol": 284.36}, {"member": "pyridine", "note": "1s of C in pyridine, bonded to H and 2 C, and to Ir of the surface; its sort is unchecked against measurements", "r²SCAN": 284.22, "RPBE": 284.26, "PBEsol": 284.35}, {"member": "pyrrole", "note": "1s of C in pyrrole, bonded to H, C and N, and to Ir of the surface; its sort is unchecked against measurements", "r²SCAN": 285.41, "RPBE": 285.42, "PBEsol": 285.51}, {"member": "benzotriazole", "note": "1s of C in benzotriazole, bonded to N and 2 C, and to Ir of the surface; its sort is unchecked against measurements", "r²SCAN": 285.29, "RPBE": 285.29, "PBEsol": 285.44}], "agreement": {"margin": 0.1, "all methods": {"on_each_member's_sign": {"agree": 4, "disagree": 0}, "on_each_pair's_order": {"agree": 4, "disagree": 0, "too_close_to_tell": 2}}, "RPBE against r²SCAN": {"on_each_member's_sign": {"agree": 4, "disagree": 0}, "on_each_pair's_order": {"agree": 5, "disagree": 0, "too_close_to_tell": 1}, "mean_difference": 0.0175, "mean_absolute_difference_as_percent_of_the_mean_size": 0.0, "mean_absolute_difference_in_changes_between_members_as_percent_of_their_mean_size": 2.8}, "PBEsol against r²SCAN": {"on_each_member's_sign": {"agree": 4, "disagree": 0}, "on_each_pair's_order": {"agree": 4, "disagree": 0, "too_close_to_tell": 2}, "mean_difference": 0.122, "mean_absolute_difference_as_percent_of_the_mean_size": 0.0, "mean_absolute_difference_in_changes_between_members_as_percent_of_their_mean_size": 3.7}}}, {"quantity": "shift of the named atom's line from the free molecule's, in eV", "methods_and_checks": ["Plane-wave PAW DFT in VASP 6.6.1, as the difference of total energies with and without a core hole, corrected on a surface for the hole's periodic images. Each functional takes the same structure, which r²SCAN+rVV10 in our DFT code relaxed, mostly from a learned potential's proposal. Each element's binding energies are tied to one measured line, so the functionals' agreement on their size shows little, and it's their changes between members that test them. The runs have a frozen core, and on our test molecules r²SCAN's 2p shifts of Al, Si, P and S were on average 6 to 7% larger than all-electron PySCF's, by up to 0.6 eV, and some metals' were off by as large a share or more. A small shift whose initial- and final-state parts nearly cancel can be off by a larger one. A member with unlike atoms of an element gives the sort that its note names. Unless the quantity names an element, that atom can be of another element from one member to the next, as the one that binds comes first. Outside metals each face has its own zero, its vacuum level, so a change of binding energy between faces includes that of their potentials, and spectra wouldn't show it as it stands. Members can differ in their site and coverage, and their own records have the known errors."], "members": [{"member": "C6H6", "note": "1s of C in C6H6, bonded to H and 2 C, and to Ir of the surface; counted from free C6H6's C bonded to H and 2 C; its sort is unchecked against measurements", "r²SCAN": -0.51, "RPBE": -0.6, "PBEsol": -0.41}, {"member": "pyridine", "note": "1s of N in pyridine, bonded to 2 C, and to Ir of the surface; counted from free pyridine's N bonded to 2 C; its sort is unchecked against measurements", "r²SCAN": -1.31, "RPBE": -1.36, "PBEsol": -1.13}, {"member": "pyrrole", "note": "1s of N in pyrrole, bonded to H and 2 C, and to Ir of the surface; counted from free pyrrole's N bonded to H and 2 C; its sort is unchecked against measurements", "r²SCAN": -0.35, "RPBE": -0.44, "PBEsol": -0.22}, {"member": "benzotriazole", "note": "1s of N in benzotriazole, bonded to N and C, and to Ir of the surface; counted from free benzotriazole's N bonded to N and C; its sort is unchecked against measurements", "r²SCAN": -0.94, "RPBE": -0.97, "PBEsol": -0.72}], "agreement": {"margin": 0.1, "all methods": {"on_each_member's_sign": {"agree": 4, "disagree": 0}, "on_each_pair's_order": {"agree": 6, "disagree": 0}}, "RPBE against r²SCAN": {"on_each_member's_sign": {"agree": 4, "disagree": 0}, "on_each_pair's_order": {"agree": 6, "disagree": 0}, "mean_difference": -0.065, "mean_absolute_difference_as_percent_of_the_mean_size": 8.4, "mean_absolute_difference_in_changes_between_members_as_percent_of_their_mean_size": 6.6}, "PBEsol against r²SCAN": {"on_each_member's_sign": {"agree": 4, "disagree": 0}, "on_each_pair's_order": {"agree": 6, "disagree": 0}, "mean_difference": 0.158, "mean_absolute_difference_as_percent_of_the_mean_size": 20.3, "mean_absolute_difference_in_changes_between_members_as_percent_of_their_mean_size": 12.4}}}, {"quantity": "shift from the substrate's own line, of a surface atom that the species has changed, in eV", "methods_and_checks": ["Plane-wave PAW DFT in VASP 6.6.1, as the difference of total energies with and without a core hole, corrected on a surface for the hole's periodic images. Each functional takes the same structure, which r²SCAN+rVV10 in our DFT code relaxed, mostly from a learned potential's proposal. Each element's binding energies are tied to one measured line, so the functionals' agreement on their size shows little, and it's their changes between members that test them. The runs have a frozen core, and on our test molecules r²SCAN's 2p shifts of Al, Si, P and S were on average 6 to 7% larger than all-electron PySCF's, by up to 0.6 eV, and some metals' were off by as large a share or more. A small shift whose initial- and final-state parts nearly cancel can be off by a larger one. A member with unlike atoms of an element gives the sort that its note names. Unless the quantity names an element, that atom can be of another element from one member to the next, as the one that binds comes first. Outside metals each face has its own zero, its vacuum level, so a change of binding energy between faces includes that of their potentials, and spectra wouldn't show it as it stands. Members can differ in their site and coverage, and their own records have the known errors."], "members": [{"member": "C6H6", "note": "4f7/2 of surface Ir bonded to 9 Ir, and to C of the species; its sort is unchecked against measurements", "r²SCAN": -0.4, "RPBE": -0.39, "PBEsol": -0.38}, {"member": "pyridine", "note": "4f7/2 of surface Ir bonded to 9 Ir, and to N of the species; its sort is unchecked against measurements", "r²SCAN": -0.31, "RPBE": -0.3, "PBEsol": -0.28}, {"member": "pyrrole", "note": "4f7/2 of surface Ir bonded to 9 Ir, and to 2 C of the species; its sort is unchecked against measurements", "r²SCAN": -0.08, "RPBE": -0.08, "PBEsol": -0.1}, {"member": "benzotriazole", "note": "4f7/2 of surface Ir bonded to 9 Ir, and to C of the species; its sort is unchecked against measurements", "r²SCAN": -0.4, "RPBE": -0.39, "PBEsol": -0.39}], "agreement": {"margin": 0.1, "all methods": {"on_each_member's_sign": {"agree": 3, "disagree": 0, "too_close_to_tell": 1}, "on_each_pair's_order": {"agree": 3, "disagree": 0, "too_close_to_tell": 3}}, "RPBE against r²SCAN": {"on_each_member's_sign": {"agree": 3, "disagree": 0, "too_close_to_tell": 1}, "on_each_pair's_order": {"agree": 3, "disagree": 0, "too_close_to_tell": 3}, "mean_difference": 0.0075, "mean_absolute_difference_as_percent_of_the_mean_size": 2.5, "mean_absolute_difference_in_changes_between_members_as_percent_of_their_mean_size": 2.9}, "PBEsol against r²SCAN": {"on_each_member's_sign": {"agree": 3, "disagree": 0, "too_close_to_tell": 1}, "on_each_pair's_order": {"agree": 3, "disagree": 0, "too_close_to_tell": 3}, "mean_difference": 0.01, "mean_absolute_difference_as_percent_of_the_mean_size": 6.7, "mean_absolute_difference_in_changes_between_members_as_percent_of_their_mean_size": 15.2}}}, {"quantity": "N 1s binding energy from the Fermi level, in eV", "methods_and_checks": ["Plane-wave PAW DFT in VASP 6.6.1, as the difference of total energies with and without a core hole, corrected on a surface for the hole's periodic images. Each functional takes the same structure, which r²SCAN+rVV10 in our DFT code relaxed, mostly from a learned potential's proposal. Each element's binding energies are tied to one measured line, so the functionals' agreement on their size shows little, and it's their changes between members that test them. The runs have a frozen core, and on our test molecules r²SCAN's 2p shifts of Al, Si, P and S were on average 6 to 7% larger than all-electron PySCF's, by up to 0.6 eV, and some metals' were off by as large a share or more. A small shift whose initial- and final-state parts nearly cancel can be off by a larger one. A member with unlike atoms of an element gives the sort that its note names. Unless the quantity names an element, that atom can be of another element from one member to the next, as the one that binds comes first. Outside metals each face has its own zero, its vacuum level, so a change of binding energy between faces includes that of their potentials, and spectra wouldn't show it as it stands. Members can differ in their site and coverage, and their own records have the known errors."], "members": [{"member": "pyridine", "note": "1s of N in pyridine, bonded to 2 C, and to Ir of the surface; its sort is unchecked against measurements", "r²SCAN": 397.71, "RPBE": 397.77, "PBEsol": 397.91}, {"member": "pyrrole", "note": "1s of N in pyrrole, bonded to H and 2 C, and to Ir of the surface; its sort is unchecked against measurements", "r²SCAN": 400.26, "RPBE": 400.3, "PBEsol": 400.38}, {"member": "benzotriazole", "note": "1s of N in benzotriazole, bonded to N and C, and to Ir of the surface; its sort is unchecked against measurements", "r²SCAN": 398.68, "RPBE": 398.72, "PBEsol": 398.9}], "agreement": {"margin": 0.1, "all methods": {"on_each_member's_sign": {"agree": 3, "disagree": 0}, "on_each_pair's_order": {"agree": 3, "disagree": 0}}, "RPBE against r²SCAN": {"on_each_member's_sign": {"agree": 3, "disagree": 0}, "on_each_pair's_order": {"agree": 3, "disagree": 0}, "mean_difference": 0.0467, "mean_absolute_difference_as_percent_of_the_mean_size": 0.0, "mean_absolute_difference_in_changes_between_members_as_percent_of_their_mean_size": 0.8}, "PBEsol against r²SCAN": {"on_each_member's_sign": {"agree": 3, "disagree": 0}, "on_each_pair's_order": {"agree": 3, "disagree": 0}, "mean_difference": 0.18, "mean_absolute_difference_as_percent_of_the_mean_size": 0.0, "mean_absolute_difference_in_changes_between_members_as_percent_of_their_mean_size": 3.9}}}]}